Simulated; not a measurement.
{"formula": "HgCdTe2", "space_group": "Pmn2_1", "property": "Seebeck coefficient against doping and temperature", "of": {"carriers": "holes"}, "method": {"name": "Boltzmann equation at a constant relaxation time, on HSE06's bands with spin–orbit coupling, as our own script fitted them to its levels and r²SCAN's", "program": "The DFT code and BoltzTraP2 26.3.1", "known_error": "In our tests on five undoped semimetals at 300 K, it had the wrong sign in two, and missed the measured coefficients by 8 to 79 μV/K, while it gave another, Fe₂VAl, a false gap of about 1 eV. In later tests with the DFT code on ScAs and WSi₂, whose bands overlap by over 1 eV, it had the right signs, and missed their small coefficients by up to 7 μV/K. In our tests on 16 doped crystals with gaps under 1 eV in r²SCAN, it missed 66 measured coefficients by 20 μV/K in the median, and nine in ten by under 70."}, "notes": ["BoltzTraP2 interpolated the bands from 108 k-points that symmetry leaves distinct, and misses further points near the edges by about 4 meV.", "Each mass is that of one parabolic band with as many holes and the same conductivity or Seebeck coefficient. Those are of the holes alone, and count the undoped crystal's own among them.", "The values without an axis are for grains of all orientations side by side.", "While one sign of carrier conducts, the coefficient depends on how the relaxation time changes with energy, and not on its length. The second set of values has scattering in proportion to the density of states, which in doped crystals missed measurements by more, nearly always falling short, and sometimes had the wrong sign.", "The highest power factor is sought among the dopings of 10¹⁷ to 10²¹ per cm³ that give the coefficient the carriers' own sign, and leave the Fermi level within 0.5 eV of the gap.", "Doping only moves the Fermi level in the static crystal's bands, which is crude at 10²¹ per cm³. Phonon drag and polarons are left out, and whether the crystal can be so doped or so heated isn't calculated.", "The remaining notes are on the crystal's structure and ground state.", "The ground state's two gaps alone don't show whether spin–orbit coupling has inverted the bands.", "With spin–orbit coupling a gap in r²SCAN+rVV10 is usually too narrow, unless the bands are inverted, so it needn't be nearer the real one than the gap without."], "caution": "Some of these results are doubtful; see the notes after them.", "values": {"net_doping_per_cm3": [1e+18, 1e+19, 1e+20, 1e+21], "seebeck_coefficient_microvolt_per_K": {"300 K": [401, 227, 99, 25], "600 K": [487, 340, 168, 50], "900 K": [-45, 373, 216, 72]}, "seebeck_coefficient_with_scattering_by_density_of_states_microvolt_per_K": {"300 K": [282, 116, 61, 10], "600 K": [-169, 226, 108, 22], "900 K": [-290, -122, 140, 34]}, "seebeck_coefficient_by_axis_microvolt_per_K": {"a": {"300 K": [377, 205, 93, 26], "600 K": [477, 326, 161, 51], "900 K": [-34, 366, 211, 75]}, "b": {"300 K": [400, 225, 97, 24], "600 K": [485, 336, 164, 47], "900 K": [-39, 369, 211, 69]}, "c": {"300 K": [458, 271, 109, 26], "600 K": [503, 365, 179, 50], "900 K": [-64, 384, 225, 72]}}, "conductivity_over_relaxation_time_1e18_per_ohm_m_s": {"300 K": [0.058, 0.52, 4.4, 37], "600 K": [0.048, 0.46, 4.3, 36], "900 K": [0.16, 0.44, 4.1, 35]}, "conductivity_over_relaxation_time_by_axis_1e18_per_ohm_m_s": {"a": {"300 K": [0.08, 0.67, 4.7, 38], "600 K": [0.056, 0.52, 4.6, 38], "900 K": [0.17, 0.48, 4.4, 37]}, "b": {"300 K": [0.059, 0.53, 4.3, 34], "600 K": [0.048, 0.45, 4.1, 33], "900 K": [0.15, 0.43, 3.9, 32]}, "c": {"300 K": [0.036, 0.36, 4.1, 39], "600 K": [0.042, 0.4, 4.1, 39], "900 K": [0.16, 0.42, 4.1, 37]}}, "undoped_seebeck_coefficient_microvolt_per_K": {"300 K": -620, "600 K": -320, "900 K": -215}, "undoped_seebeck_coefficient_with_scattering_by_density_of_states_microvolt_per_K": {"300 K": -758, "600 K": -366, "900 K": -238}, "undoped_seebeck_coefficient_by_axis_microvolt_per_K": {"a": {"300 K": -564, "600 K": -308, "900 K": -209}, "b": {"300 K": -605, "600 K": -314, "900 K": -212}, "c": {"300 K": -697, "600 K": -339, "900 K": -224}}, "undoped_conductivity_over_relaxation_time_1e18_per_ohm_m_s": {"300 K": 0.00013, "600 K": 0.031, "900 K": 0.24}, "undoped_conductivity_over_relaxation_time_by_axis_1e18_per_ohm_m_s": {"a": {"300 K": 0.00014, "600 K": 0.033, "900 K": 0.25}, "b": {"300 K": 0.00012, "600 K": 0.029, "900 K": 0.22}, "c": {"300 K": 0.00013, "600 K": 0.032, "900 K": 0.24}}, "undoped_carriers_of_each_sign_per_cm3": {"300 K": 220000000000000.0, "600 K": 6.5e+16, "900 K": 5.9e+17}, "fermi_level_below_the_valence_band_top_eV": {"300 K": [-0.05, 0.02, 0.12, 0.45], "600 K": [-0.18, -0.05, 0.1, 0.44], "900 K": [-0.31, -0.14, 0.06, 0.43]}, "conductivity_mass_in_electron_masses": {"300 K": [0.48, 0.54, 0.65, 0.76], "600 K": [0.61, 0.62, 0.66, 0.77], "900 K": [0.66, 0.66, 0.68, 0.79]}, "seebeck_mass_in_electron_masses": {"300 K": [0.49, 0.56, 0.77, 0.84], "600 K": [0.69, 0.71, 0.77, 0.83], "900 K": [0.76, 0.76, 0.79, 0.83]}, "highest_power_factor_over_relaxation_time_1e10_W_per_m_K2_s": {"300 K": 4.3, "600 K": 13, "900 K": 23}, "doping_at_that_power_factor_per_cm3": {"300 K": 8e+19, "600 K": 2e+20, "900 K": 3e+20}, "seebeck_coefficient_at_that_power_factor_microvolt_per_K": {"300 K": 109, "600 K": 128, "900 K": 135}, "gap_of_these_bands_eV": 0.45}, "structure": {"cell": {"a": 4.604, "b": 7.965, "c": 7.568}, "sites": [["Hg", "2a", 0, 0.0829, 0], ["Cd", "2a", 0, 0.4177, 0.4997], ["Te", "2a", 0, 0.0841, 0.3739], ["Te", "2a", 0, 0.4173, 0.8729]], "relaxed_in": "r²SCAN+rVV10", "starting_structure": "a calculated one from the Alexandria database"}, "ground_state": {"method": "r²SCAN+rVV10", "program": "dft", "energy_above_hull_meV_per_atom": 9, "magnetic_order": "none"}, "notes_on_the_results": {"notes": ["The bands are r²SCAN's, corrected by a fit to HSE06's own levels at 39 k-points. Near the edges the fit misses a point that is left out of it by about 3 meV, on average.", "The bands have a gap of 0.45 eV, against a gap of 0.11 eV in r²SCAN with spin–orbit coupling. HSE06 was made self-consistent on a thin k-mesh, which can widen a narrow gap by about 0.05 eV.", "Within 0.3 eV of their top, the valence bands have maxima at Γ (one valley) and at Γ (one valley, with one spin, 0.07 eV lower). Where the coupling parts the spins, a valley that is named for a point may lie beside it.", "The undoped crystal's own electrons and holes change the coefficient by 10 μV/K or more up to 10¹⁸ per cm³ at 600 K and up to 10¹⁹ at 900 K, and the second set's often at heavier doping and lower temperature too. Those values, of which some even have their sign reversed, hang on the gap, and on giving electrons and holes the same relaxation time.", "The undoped values hang on the gap, and the coefficient above all on the assumption that electrons and holes have the same relaxation time. At 300 and 600 K they hold only for a perfect crystal, since a real one's defects can outnumber so few carriers.", "The remaining notes are on the crystal's structure and ground state.", "In r²SCAN+rVV10, a gap as narrow as this crystal's is often half the real one, or less."]}, "run_times": {"this_property": ["r²SCAN single point, 2 runs (8 atoms): 10 s (45 k-points) and 20 s (144 k-points) on 4 vCPUs.", "r²SCAN single point with band energies (8 atoms, 90 k-points, bands at 111 k-points): 14 s on 16 vCPUs (AMD EPYC).", "r²SCAN single point with band energies, 2 runs (8 atoms, 90 k-points, bands at 4 k-points): 15 to 18 s each on 4 vCPUs (AMD EPYC).", "r²SCAN+SOC single point with band energies, 7 runs (8 atoms, 72 k-points): from 19 s (bands at 5 k-points) to 43 s (bands at 52 k-points) on 16 vCPUs (AMD EPYC), summing to 3.0 min.", "Gaussian-process model of a hybrid's correction to the bands, 3 runs: 2 s each on 4 vCPUs (AMD EPYC), summing to 6 s.", "HSE06+SOC single point with band energies, 2 runs (8 atoms, 16 k-points, light settings): 6.7 min (bands at 12 k-points) and 8.9 min (bands at 18 k-points) on 16 vCPUs (AMD EPYC).", "BoltzTraP2, band interpolation and Boltzmann transport (8 atoms, 14 bands, 108 irreducible k-points): 7 s on 4 vCPUs (AMD EPYC).", "BoltzTraP2, band interpolation and search for valleys (8 atoms, 14 bands, 108 irreducible k-points): 7 s on 4 vCPUs (AMD EPYC).", "Together these used 5.1 vCPU-hours."]}}